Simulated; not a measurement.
{"formula": "Rb2CuCl4·2H2O", "space_group": "P4_2/mnm", "property": "lattice thermal conductivity", "of": {"temperature_K": 300}, "method": {"name": "harmonic phonons by finite displacements in r²SCAN", "program": "Our DFT code for the forces and phonopy 4.13 for the interpolation, with our own scripts for the force constants and sums", "known_error": "In our tests of r²SCAN, 11 of 136 crystals with a measured structure had an imaginary mode, and in 7 crystals whose lowest mode was at 20i to 73i cm⁻¹, VASP's lay within 9 cm⁻¹ of it."}, "notes": ["The remaining notes are on the crystal's structure and ground state.", "r²SCAN can choose the wrong magnetic order, or give one to a crystal that really has none."], "caution": "Some of these results are doubtful; see the notes after them.", "structure": {"cell": {"a": 7.62, "c": 8.024}, "sites": [["Rb", "4d", 0, 0.5, 0.25], ["Cu", "2a", 0, 0, 0], ["O", "4e", 0, 0, 0.2437], ["H", "8j", 0.0737, 0.0737, 0.3158], ["Cl", "4f", 0.2098, 0.2098, 0], ["Cl", "4g", 0.2843, 0.7157, 0]], "relaxed_in": "r²SCAN", "starting_structure": "a measured one from the Crystallography Open Database"}, "values": {"conductivity_W_per_m_K": null}, "ground_state": {"method": "r²SCAN", "program": "our DFT code", "energy_above_hull_meV_per_atom": 4, "magnetic_order": "ferromagnetic"}, "notes_on_the_results": {"notes": ["No conductivity was calculated, since the Boltzmann equation needs every phonon to be real.", "There are imaginary modes at 6 of the 6 wavevectors that were calculated. The lowest calculated mode is 44i cm⁻¹ at Z. It has 70% of its kinetic energy on O, 19% on Rb and 11% on Cl, and moves the atoms mostly perpendicular to c. O moves furthest. So the crystal would distort at 0 K, unless zero-point motion prevents it. Heat can make such a structure stable, which harmonic phonons can't show.", "The remaining notes are on the crystal's structure and ground state.", "Without a U, the gap in r²SCAN of a compound with moments on an open d shell can be several times too narrow."]}, "run_times": {"this_property": ["Our DFT code, r²SCAN single point, 58 runs (spin-polarised): from 21 s (26 atoms, 4×4×4 k-mesh) to 81 s (52 atoms, 32 k-points) on 16 vCPUs (AMD EPYC), summing to 57 min.", "Our DFT code, PBEsol+U single point, 2 runs (26 atoms, 3×3×3 k-mesh, spin-polarised): 11 to 12 s each on 4 vCPUs (AMD EPYC).", "Our DFT code, PBEsol+U single point (26 atoms, 5×5×5 k-mesh, spin-polarised): 12 s on 16 vCPUs (AMD EPYC).", "Our DFT code, PBEsol+U search for the lowest filling of the orbitals (26 atoms, 8 k-points, spin-polarised, light settings): 53 s on 4 vCPUs (AMD EPYC).", "Our DFT code, PBEsol+U relaxation (26 atoms, 3×3×3 k-mesh, spin-polarised, 6 steps): 11 s on 16 vCPUs (AMD EPYC).", "Our DFT code, PBEsol+U single point with band energies, 2 runs (26 atoms, 5×5×5 k-mesh, spin-polarised): 13 s (bands at 25 k-points) and 17 s (bands at 16 k-points) on 16 vCPUs (AMD EPYC).", "Our DFT code, PBEsol+U DFPT permittivity and Born charges with their ground state (26 atoms, 36 k-points, further k-points of its own for the field's response, spin-polarised): 33 s on 16 vCPUs (AMD EPYC).", "phonopy, phonon spectrum and thermal properties from given force constants (26 atoms): 4 s on 4 vCPUs (AMD EPYC).", "phonopy, phonon density of states from given force constants (26 atoms): 2 s on 4 vCPUs (AMD EPYC).", "Together these used 16 vCPU-hours."]}}